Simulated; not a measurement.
{"formula": "HfZrCo", "space_group": "Ima2", "property": "relaxed structure and formation energy", "method": {"name": "r²SCAN", "program": "dft", "known_error": "On magnetic metals in our tests, it missed measured formation enthalpies by 0.08 eV per atom and volumes by 2% on average. Its competing phases and elements may have used any of our builds. Put on one zero, their energies agreed within 0.13 meV per atom in nine of ten, but about one magnetic run in fifty ended in another state."}, "notes": ["A learned potential took the relaxation's first steps, and DFT finished it. No distortion of lower symmetry was looked for, except any that an order of spins or orbitals brings, so the crystal may be unstable against one.", "The values with spin–orbit coupling rest on a further run, with no atom moved and the spins started along c. All the others leave it out.", "The hull is built from a list of measured and predicted phases of these elements, in the same method. Most of those were relaxed by a learned potential and then loosely by DFT, which in a few left the potential's cell as it was.", "In our tests the cohesive energies of 22 transition metals missed by 0.4 eV per atom on average, and a compound carries its elements' errors in proportion.", "The states at the Fermi level are averaged over about 0.1 eV.", "The formation energy is relative to hcp Hf, ω-Zr (lower in r²SCAN than its usual form) and ferromagnetic fcc Co (lower in r²SCAN than its usual form).", "r²SCAN puts the magnetic metals Cr, Fe and Co too low in energy beside many of their compounds, so one that has been made can seem unstable, most of all where that element is among its competing phases. In our tests, the formation energies of CoSb, Co₂P, Zr₂Co, HfCo₂, FeGe, FeSi and Cr₃Si lay about 0.1 to 0.2 eV per atom above measured ones, but those of Pt's alloys with Cr or Fe (CrPt₃, FePt, FePt₃ and Fe₃Pt) lay about as far below.", "r²SCAN can give a metal moments that are too large, or that the real one lacks, and can choose the wrong order."], "values": {"formation_energy_eV_per_atom": -0.185, "energy_above_hull_meV_per_atom": 90, "cohesive_energy_eV_per_atom": 5.78, "band_gap_eV": 0.0, "states_at_fermi_level_per_eV_per_atom": 0.76, "unenhanced_sommerfeld_coefficient_mJ_per_K2_per_mol_of_atoms": 1.79, "density_g_per_cm3": 9.95, "volume_Å3_per_atom": 18.28, "magnetic_order": "antiferromagnetic", "kind_of_order_is_decided_in_this_method": true, "net_moment_μB_per_formula_unit": 0.0, "formation_energy_with_spin_orbit_eV_per_atom": -0.191, "band_gap_with_spin_orbit_eV": 0.0, "states_at_fermi_level_with_spin_orbit_per_eV_per_atom": 0.76, "dimensions_of_bonding": 3, "is_polar": true, "nearest_neighbours_Å": {"Hf–Co": 2.69, "Zr–Co": 2.7}, "neighbours": {"Hf": "4 Co (2 at 2.69 and 2 at 2.71 Å), 7 Zr at 3.08 to 3.55 Å and 4 Hf (2 at 3.27 and 2 at 3.56 Å)", "Zr": "4 Co (2 at 2.70 and 2 at 2.71 Å), 7 Hf at 3.08 to 3.55 Å and 4 Zr (2 at 3.27 and 2 at 3.55 Å)", "Co": "4 Hf (2 at 2.69 and 2 at 2.71 Å), 4 Zr (2 at 2.70 and 2 at 2.71 Å) and 2 Co at 2.78 Å"}, "lowest_mixture_of_other_formulas": [{"formula": "HfCo", "space_group": "Pm-3m", "share_of_atoms": 0.667, "formation_energy_eV_per_atom": -0.412, "structure_is_from": "the Materials Project"}, {"formula": "Zr", "share_of_atoms": 0.333}], "energy_above_that_mixture_meV_per_atom": 90}, "structure": {"cell": {"a": 5.568, "b": 6.287, "c": 6.266}, "sites": [["Hf", "4b", 0.25, 0.1759, 0], ["Zr", "4b", 0.25, 0.6753, 0.1488], ["Co", "4a", 0, 0, 0.3221]], "relaxed_in": "r²SCAN", "before_relaxation": {"source": "a calculated one from the Open Quantum Materials Database", "space_group": "Ima2", "cell": {"a": 5.522, "b": 6.305, "c": 6.283}, "sites": [["Hf", "4b", 0.25, 0.1749, 0], ["Zr", "4b", 0.25, 0.6723, 0.1525], ["Co", "4a", 0, 0, 0.3218]]}}, "notes_on_the_results": {"notes": ["Another structure of this formula, one from OQMD in space group Fmmm, lies 5 meV per atom above the crystal, which counts as a tie, and has nearly the same volume."]}, "run_times": {"relaxation_and_ground_state": ["The learned potential PET-OMat, first guess at the structure, which DFT may not use (6 atoms): 7 s on 4 vCPUs (AMD EPYC).", "r²SCAN single point, 5 runs (6 atoms): from 17 s (500 k-points, light settings) to 74 s (768 k-points, spin-polarised) on 4 vCPUs (AMD EPYC), summing to 3.1 min.", "r²SCAN single point, 10 runs (spin-polarised): from 17 s (6 atoms, 500 k-points, light settings) to 70 s (12 atoms, 384 k-points) on 16 vCPUs (AMD EPYC), summing to 7.4 min.", "r²SCAN relaxation, 2 runs (spin-polarised): 17 s (6 atoms, 7×7×7 k-mesh, 4 steps) and 58 s (12 atoms, 180 k-points, 5 steps) on 16 vCPUs (AMD EPYC).", "r²SCAN single point with band energies (12 atoms, 384 k-points, bands at 308 k-points, spin-polarised): 2.0 min on 16 vCPUs (AMD EPYC).", "r²SCAN single point with density of states (12 atoms, 108 k-points, 864-point k-mesh for the density of states, spin-polarised): 46 s on 16 vCPUs (AMD EPYC).", "r²SCAN+SOC single point with density of states (12 atoms, 108 k-points, 864-point k-mesh for the density of states): 2.2 min on 16 vCPUs (AMD EPYC).", "Together these used 3.8 vCPU-hours."]}}